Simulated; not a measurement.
{"material": "amorphous Si₆₉La₂₁Al₁₀ oxide", "nominal_atomic_percent": {"Al": 3.51, "La": 7.38, "O": 64.85, "Si": 24.25}, "how_its_cells_were_made": "The learned potential PET-MAD-S 1.6 cooled 6 melts of about 100 atoms (starting temperature 3500 to 4400 K) at 77 to 97 K/ps, with its pressure corrected to DFT's, to 45% of their starting temperature, and then to 300 K in a few ps. VASP, in r²SCAN+rVV10 without spin, then relaxed each glass's atoms and volume at 0 K. Springs kept the hot anions from pairing. So fast a quench leaves more disorder than a real glass has, and the composition may really crystallise or unmix.", "cell": "Number 2 of 6. One cell's values scatter about the glass's.", "atoms_in_the_cell": {"Al": 4, "La": 8, "O": 66, "Si": 24}, "structure": {"method": "A learned potential's quench, last relaxed in r²SCAN+rVV10 by our DFT code.", "cubic_cell_side_angstrom": 11.349, "positions_angstrom": {"Al": [[3.9, 8.89, 8.9], [3.99, 10.1, 0.28], [6.59, 10.53, 9.84], [7.52, 2.27, 3.67]], "La": [[7.49, 7.33, 7.24], [5.86, 4.1, 5.94], [9.46, 7.68, 10.93], [10.92, 7.22, 4.74], [10.78, 1.08, 6.52], [6.5, 4.9, 2.1], [5.54, 2.41, 9.55], [0.45, 10.0, 2.09]], "O": [[8.06, 5.1, 6.52], [2.29, 3.2, 2.74], [1.33, 8.13, 3.23], [3.01, 7.86, 9.97], [3.62, 0.44, 0.25], [2.05, 3.69, 8.09], [2.46, 5.74, 3.39], [6.23, 4.41, 8.5], [6.72, 0.48, 8.5], [5.03, 9.49, 1.5], [10.0, 5.08, 0.25], [10.65, 4.78, 9.11], [0.41, 2.48, 4.42], [3.59, 5.69, 7.4], [6.45, 1.43, 4.79], [4.44, 0.26, 6.11], [7.99, 9.95, 10.78], [0.62, 8.48, 6.27], [5.56, 6.45, 5.91], [8.85, 0.76, 0.78], [2.69, 9.57, 7.83], [0.3, 1.64, 8.48], [7.06, 2.34, 1.92], [2.31, 9.47, 0.48], [4.38, 2.71, 7.43], [6.75, 10.47, 6.07], [0.95, 0.8, 2.51], [4.89, 9.89, 10.03], [8.3, 3.88, 9.92], [7.57, 6.47, 9.71], [1.23, 6.23, 8.33], [3.77, 4.75, 1.32], [6.96, 11.17, 2.22], [5.2, 10.51, 3.94], [8.54, 7.46, 4.92], [10.6, 5.64, 6.69], [3.13, 2.85, 11.12], [3.05, 5.16, 10.01], [7.25, 3.94, 4.03], [10.72, 3.56, 2.25], [7.32, 9.47, 8.39], [9.8, 8.58, 3.03], [2.45, 6.96, 1.04], [2.11, 10.39, 5.43], [4.64, 4.3, 3.73], [6.42, 0.72, 11.08], [0.41, 7.72, 11.02], [10.05, 0.2, 9.93], [7.01, 8.79, 3.2], [1.09, 0.97, 10.9], [10.24, 9.81, 0.49], [0.18, 6.08, 2.23], [3.19, 7.88, 5.9], [3.12, 1.36, 9.16], [6.16, 4.47, 11.09], [1.21, 4.46, 0.46], [9.02, 11.2, 7.09], [10.52, 2.67, 10.68], [10.02, 4.53, 4.57], [4.97, 7.92, 7.89], [10.0, 7.32, 8.63], [2.85, 1.26, 4.26], [9.71, 3.01, 6.68], [9.25, 1.99, 3.88], [2.15, 1.37, 6.7], [8.08, 6.65, 2.26]], "Si": [[10.38, 3.14, 3.77], [7.54, 10.81, 7.47], [2.93, 0.42, 5.62], [1.62, 1.9, 3.42], [2.77, 4.4, 0.06], [9.49, 4.5, 6.17], [2.65, 1.34, 10.75], [1.98, 7.99, 11.17], [1.68, 6.79, 2.44], [6.02, 9.93, 2.66], [2.87, 2.31, 7.83], [9.26, 10.88, 11.17], [11.22, 4.77, 1.31], [8.34, 7.87, 3.33], [4.29, 7.02, 6.72], [3.31, 4.44, 2.89], [5.76, 0.02, 5.18], [7.03, 4.97, 9.8], [11.16, 1.37, 9.95], [10.96, 6.11, 8.24], [7.26, 0.95, 1.11], [2.48, 5.22, 8.48], [9.84, 4.06, 10.27], [2.12, 9.04, 6.43]]}}, "density": {"method": "The volume that VASP's r²SCAN+rVV10 gave after the learned potential's quench.", "known_error": "It was 4% from the measured density (root mean square) in 45 oxide glasses and dense films.", "g_per_cm3": 3.35}, "thermal_conductivity": {"method": "Calculated by the harmonic theory of Allen and Feldman, in r²SCAN+rVV10 without spin, by our plane-wave PAW DFT code. That relaxed the cell's atoms again at its volume, to 0.003 eV/Å, and found its force constants by perturbation theory, at 500 eV and Γ. They were interpolated to 4×4×4 wavevectors, with the long-ranged forces of the Born charges. A mode's diffusivity sums its couplings to the others by the heat flux, and we gave that sum's delta function a Gaussian's standard deviation of 1.4 meV, which is four spacings of the lower half of the modes. The modes have Bose–Einstein statistics, and the structure is frozen at every temperature. Anharmonicity, the long free paths of sound waves, any electrons' heat and a film's interfaces are left out.", "known_error": "It usually reads low, and it failed its check on films. For about 55 bulk oxide glasses at room temperature, it gave a median 0.8 of the measured value, and 0.65 to 1.1 for eight in ten. About a quarter of those were measured as diffusivities, which we multiplied by our own heat capacities. For 19 oxide and nitride films the median was 0.8 too, but that range was 0.5 to 1.6, and it predicted the changes between one laboratory's films no better than assuming none. In–Zn and In–Ga–Zn oxides read 0.45 to 0.75, and no oxide of Hf or Zr could be checked. Other temperatures are nearly unchecked, and the cold values can be much lower still, as Si₃N₄'s was at 100 K.", "cautions": ["Some of these results are doubtful; see the notes after them."], "at_300_k_w_per_m_k": 0.688, "along_x_y_and_z_at_300_k_w_per_m_k": [0.655, 0.666, 0.743], "by_temperature_w_per_m_k": {"100 K": 0.36, "150 K": 0.486, "200 K": 0.575, "250 K": 0.64, "300 K": 0.688, "400 K": 0.755, "500 K": 0.797, "600 K": 0.824}, "notes_on_the_results": {"cautions": ["In this cell, some interpolated modes away from Γ are imaginary, and are left out."]}}, "dielectric_response": {"method": "Perturbation theory in r²SCAN+rVV10 by our DFT code, on a shifted 2×2×2 mesh, with the ions' part from the harmonic modes at Γ. One soft mode can dominate that part in a cell.", "known_error": "These weren't themselves checked against measurements. In 356 oxide cells both constants were a median 2% above those of a method in VASP, whose static constant erred by about 25% against measured oxides. That one was 1.6 to 1.8 times too high for five of nine films with much La or Zr, and only 0.4 to 0.6 of the four highest measured constants, those of Nb₂O₅, SrTa₂O₆, LaLuO₃ and a bismuth borate.", "electronic_dielectric_constant": 2.67, "static_dielectric_constant": 8.2, "mean_born_charges_e": {"Al": 2.74, "La": 3.9, "O": -1.81, "Si": 3.23}}, "run_times": ["r²SCAN+rVV10 relaxation, perturbation theory with a field and Allen–Feldman sums in our DFT code (102 atoms): 590 s on 16 vCPUs (AMD EPYC)."]}